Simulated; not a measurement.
{"formula": "InI2Br", "space_group": "P1", "property": "refractive index and optical absorption", "method": {"name": "r²SCAN with spin–orbit coupling, by independent particles, with the shift that would give HSE06's gap without the coupling, and without excitons, local fields or phonons", "program": "dft", "known_error": "In our tests it missed 15 measured gaps of compounds of Tl, Pb or Bi by 0.4 eV on average, mostly too low, and eight refractive indices were 4% too high."}, "notes": ["Each transition is smeared by 0.1 eV, which limits how well an onset is placed.", "Local fields would lower the index and the absorption most for light polarised perpendicular to its layers. In our tests on four layered semiconductors, that index less the one within the layers was 0.2 to 0.6 too high, so a large birefringence may be half the real one, and a small one many times too small or of the wrong sign.", "The onsets share the error of HSE06's gap. In our tests on 31 oxides and halides of Zn, Cd, Ga, In, Ge, Sn or Sb, HSE06's gap was nearly always narrower than the measured one, by 0.55 eV on average.", "The remaining notes are on the crystal's structure and ground state.", "The gap of a halide in r²SCAN+rVV10 is typically 25 to 35% too narrow, by our tests.", "With spin–orbit coupling a gap in r²SCAN+rVV10 is usually too narrow, so it needn't be nearer the real one than the gap without."], "values": {"refractive_index_at_long_wavelengths": 2.21, "electronic_permittivity": 4.91, "refractive_index_at_589_nm": 2.38, "refractive_index_at_589_nm_by_polarisation": {"at 54° from c": 2.33, "at 25° from a": 2.4, "at 36° from b": 2.41}, "birefringence_at_long_wavelengths": 0.065, "birefringence_at_589_nm": 0.083, "abbe_number": null, "onset_of_direct_absorption_at_1_per_μm_eV": 2.63, "onset_above_band_gap_eV": 0.29, "onset_of_direct_absorption_at_10_per_μm_eV": 3.0, "direct_absorption_at_589_nm_per_μm": 0, "efficiency_of_an_ideal_solar_cell_0.5_μm_thick_by_direct_absorption_percent": 9.6}, "structure": {"cell": {"a": 7.039, "b": 7.13, "c": 7.801, "alpha": 90.75, "beta": 115.87, "gamma": 119.44}, "sites": [["In", "1a", 0, 0, 0], ["In", "1a", 0.3375, 0.672, 0.0024], ["I", "1a", 0.1727, 0.2543, 0.752], ["I", "1a", 0.1819, 0.4188, 0.2574], ["I", "1a", 0.5007, 0.9197, 0.75], ["I", "1a", 0.8394, 0.5889, 0.7479], ["Br", "1a", 0.4522, 0.0467, 0.2334], ["Br", "1a", 0.8189, 0.7771, 0.2317]], "relaxed_in": "r²SCAN+rVV10", "starting_structure": "a calculated one from the Materials Project"}, "ground_state": {"method": "r²SCAN+rVV10", "program": "dft", "energy_above_hull_meV_per_atom": 8, "magnetic_order": "none"}, "notes_on_the_results": {"notes": ["Every transition is moved up by 0.56 eV, which without the coupling would make the least direct gap 2.74 eV, as in HSE06. The coupling narrows r²SCAN's least direct gap by 0.28 eV, to 1.91 eV, which the shift makes 2.46 eV. It narrows r²SCAN's band gap by 0.28 eV, and the same change turns the 2.62 eV in HSE06 into 2.34 eV.", "Some polarisation reaches 1 per μm at 2.58 eV, and at 2.70 eV all of them do, a spread of 0.11 eV. The first polarisation lies at 7° from a and the last nearly perpendicular to the ab plane, 87° apart.", "Up to 9 eV, the mean ε₂, smoothed by 0.1 eV, has peaks of 3.2 at 3.3 eV and 7.2 at 6.5 eV.", "The mean index rises by 0.2123 from 656 to 486 nm, for an Abbe number of 6.5, which doesn't count, since the crystal absorbs at or near those wavelengths.", "Sunlight (AM1.5G) offers 8.4 mA/cm² above the band gap of 2.34 eV, of which a film 500 nm thick on a mirror, with no reflection at its front, absorbs 5.1 by direct transitions. With only the radiative loss of a perfect absorber with that gap, a film's efficiency would be 9.6%.", "Without the coupling, by the same functional and shift, absorption would reach 1 per μm at 2.84 eV, which is 0.22 eV above its band gap of 2.62 eV; the spread between polarisations would be 0.09 eV; the index at 589 nm would be 2.35; a film's efficiency would be 6.3%."]}, "run_times": {"this_property": ["r²SCAN single point, 2 runs (8 atoms): 14 s (48 k-points) and 51 s (168 k-points) on 4 vCPUs (Intel Xeon 6975P-C).", "r²SCAN single point with band energies, 3 runs (8 atoms, 48 k-points): from 17 s (bands at 45 k-points) to 34 s (bands at 155 k-points) on 4 vCPUs (Intel Xeon), summing to 82 s.", "HSE06 single point with band energies (8 atoms, 48 k-points, bands at 7 k-points): 32 s on 16 vCPUs (AMD EPYC).", "r²SCAN+SOC single point with band energies (8 atoms, 48 k-points, with a search for the band edges over many further k-points): 31 s on 16 vCPUs (Intel Xeon).", "r²SCAN+SOC single point with independent-particle optics (8 atoms, 100 k-points, 800-point k-mesh for the optics, 208 bands): 17 min on 16 vCPUs (Intel Xeon).", "r²SCAN single point with independent-particle optics (8 atoms, 100 k-points, 800-point k-mesh for the optics, 104 bands): 2.5 min on 16 vCPUs (Intel Xeon).", "r²SCAN single point with independent-particle optics (8 atoms, 60 k-points, 104 bands, k·p interpolation between the k-points): 2.0 min on 4 vCPUs (Intel Xeon).", "Together these used 5.8 vCPU-hours."]}}